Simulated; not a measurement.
{"formula": "Sc5IrIn4", "space_group": "P4/mmm", "property": "relaxed structure and formation energy", "method": {"name": "r²SCAN", "program": "dft", "known_error": "On alloys and other crystals with few anions or none in our tests, it missed measured formation enthalpies by 0.05 eV per atom and volumes by 1.5% on average. Its competing phases and elements may have used any of our builds. Put on one zero, their energies agreed within 0.13 meV per atom in nine of ten, but about one magnetic run in fifty ended in another state."}, "notes": ["A learned potential took the relaxation's first steps, and DFT finished it. No distortion of lower symmetry was looked for, except any that an order of spins or orbitals brings, so the crystal may be unstable against one.", "The values with spin–orbit coupling rest on a further run, with no atom moved and the spins started along c. All the others leave it out.", "The hull is built from a list of measured and predicted phases of these elements, in the same method. Most of those were relaxed by a learned potential and then loosely by DFT, which in a few left the potential's cell as it was.", "In our tests the cohesive energies of 22 transition metals missed by 0.4 eV per atom on average, and a compound carries its elements' errors in proportion.", "The states at the Fermi level are averaged over about 0.1 eV.", "A label such as Sc1 counts that element's sites, in the structure's order.", "The formation energy is relative to hcp Sc (ferromagnetic in r²SCAN, unlike the real metal; the moments lower that metal by about 40 meV per Sc atom), fcc Ir and tetragonal In.", "Our list of phases has no other structure of this formula, so none was compared.", "r²SCAN can give a metal moments that are too large, or that the real one lacks, and can choose the wrong order."], "caution": "Some of these results are doubtful; see the notes after them.", "values": {"formation_energy_eV_per_atom": -0.667, "energy_above_hull_meV_per_atom": 4, "cohesive_energy_eV_per_atom": 4.35, "band_gap_eV": 0.0, "states_at_fermi_level_per_eV_per_atom": 0.45, "unenhanced_sommerfeld_coefficient_mJ_per_K2_per_mol_of_atoms": 1.06, "density_g_per_cm3": 6.87, "volume_Å3_per_atom": 21.17, "magnetic_order": "ferrimagnetic", "kind_of_order_is_decided_in_this_method": false, "net_moment_μB_per_formula_unit": 0.49, "formation_energy_with_spin_orbit_eV_per_atom": -0.667, "band_gap_with_spin_orbit_eV": 0.0, "states_at_fermi_level_with_spin_orbit_per_eV_per_atom": 0.45, "dimensions_of_bonding": 3, "is_polar": false, "nearest_neighbours_Å": {"Sc–Ir": 2.79, "Sc–In": 3.12}, "neighbours": {"Sc1": "8 In at 3.14 Å and 4 Sc at 3.17 Å [cuboctahedron]", "Sc2": "8 In (4 at 3.12 and 4 at 3.15 Å) and 4 Sc at 3.17 Å [cuboctahedron]", "Sc3": "4 Ir at 2.79 Å, 5 Sc (4 at 3.17 and 1 at 3.30 Å) and 4 In at 3.20 Å", "Ir": "8 Sc at 2.79 Å and 4 Ir at 3.17 Å [distorted cuboctahedron]", "In1": "8 Sc (4 at 3.14 and 4 at 3.15 Å) and 4 In at 3.17 Å [cuboctahedron]", "In2": "8 Sc (4 at 3.12 and 4 at 3.20 Å) and 4 In at 3.17 Å [cuboctahedron]"}, "shortest_distances_of_other_pairs_Å": {"Ir–In": 3.93}, "lowest_mixture_of_other_formulas": [{"formula": "ScIn", "space_group": "P4/mmm", "share_of_atoms": 0.7, "formation_energy_eV_per_atom": -0.556, "structure_is_from": "the Materials Project"}, {"formula": "Sc3Ir2In", "space_group": "P4/mmm", "share_of_atoms": 0.3, "formation_energy_eV_per_atom": -0.94, "structure_is_from": "Alexandria"}], "energy_above_that_mixture_meV_per_atom": 4}, "structure": {"cell": {"a": 3.174, "c": 21.013}, "sites": [["Sc", "1a", 0, 0, 0], ["Sc", "2g", 0, 0, 0.2096], ["Sc", "2g", 0, 0, 0.4215], ["Ir", "1d", 0.5, 0.5, 0.5], ["In", "2h", 0.5, 0.5, 0.1045], ["In", "2h", 0.5, 0.5, 0.3128]], "relaxed_in": "r²SCAN", "before_relaxation": {"source": "a calculated one from the Alexandria database", "space_group": "P4/mmm", "cell": {"a": 3.162, "c": 21.385}, "sites": [["Sc", "1a", 0, 0, 0], ["Sc", "2g", 0, 0, 0.2089], ["Sc", "2g", 0, 0, 0.4217], ["Ir", "1d", 0.5, 0.5, 0.5], ["In", "2h", 0.5, 0.5, 0.1043], ["In", "2h", 0.5, 0.5, 0.3124]]}}, "notes_on_the_results": {"notes": ["The relaxed crystal is itself among the listed phases, one from Alexandria.", "The magnetic order is undecided, since the lowest states are too close to rank with confidence."]}, "run_times": {"relaxation_and_ground_state": ["The learned potential PET-MAD, first guess at the structure, which DFT may not use (10 atoms): 13 s on 4 vCPUs (AMD EPYC).", "r²SCAN single point, 8 runs (10 atoms): from 11 s (144 k-points, light settings) to 24 s (256 k-points, spin-polarised, light settings) on 4 vCPUs (AMD EPYC), summing to 2.5 min.", "r²SCAN single point, 10 runs (spin-polarised): from 13 s (20 atoms, 72 k-points, light settings) to 43 s (40 atoms, 64 k-points, light settings) on 16 vCPUs (AMD EPYC), summing to 3.1 min.", "r²SCAN relaxation, 2 runs (10 atoms, spin-polarised): 17 s (196 k-points, 6 steps) and 20 s (484 k-points, 4 steps) on 16 vCPUs (AMD EPYC).", "r²SCAN single point, 2 runs (20 atoms, 72 k-points, spin-polarised, light settings): 52 to 60 s each on 4 vCPUs (AMD EPYC).", "r²SCAN single point, 2 runs (20 atoms, 81 k-points, spin-polarised, light settings): 20 to 30 s each on 16 vCPUs (AMD EPYC).", "r²SCAN single point with band energies (10 atoms, 484 k-points, bands at 126 k-points, spin-polarised): 17 s on 16 vCPUs (AMD EPYC).", "r²SCAN single point with density of states (10 atoms, 98 k-points, 784-point k-mesh for the density of states, spin-polarised): 16 s on 16 vCPUs (AMD EPYC).", "r²SCAN+SOC single point with density of states (10 atoms, 98 k-points, 784-point k-mesh for the density of states): 27 s on 16 vCPUs (AMD EPYC).", "Together these used 1.8 vCPU-hours."]}}